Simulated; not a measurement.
{"formula": "Cs3AuO", "space_group": "P6_3/mmc", "property": "dielectric response", "method": {"name": "r²SCAN perturbation theory for the field, and r²SCAN+rVV10 finite displacements for the vibrations, at 0 K", "program": "dft", "known_error": "In our tests against measurements, in r²SCAN, electronic permittivities under 5, in transition metals' compounds, were typically 10% off (4 crystals), and static ones under 20 were 4% off (85, mostly measured at room temperature)."}, "notes": ["The indices and the reflectance, at normal incidence, hold well below the gap and above the vibrations, and the polarisability is by Clausius and Mossotti's relation. A single permittivity is a mean over directions, and the single index and the reflectance follow from the mean electronic permittivity. The principal indices are listed lowest first, and the birefringence is their spread.", "Tensors have x along a and y in the plane of a and b, and a Born tensor is that of the atom at its site's listed position, with a row for each direction of the field.", "The listed frequencies are harmonic, at Γ and transverse, with each degenerate set given once. Stability away from Γ wasn't calculated.", "The values leave out spin–orbit coupling.", "The remaining notes are on the crystal's structure and ground state.", "In our tests on compounds of Rh, Ir, Pd, Pt or Au with oxygen or a halogen, the gap in r²SCAN+rVV10 was typically 30 to 50% narrower than HSE06's, which may itself be too wide."], "caution": "The crystal's structure or ground state is in some doubt; see the notes after the results.", "values": {"static_permittivity": 9.86, "electronic_permittivity": 4.46, "ionic_permittivity": 5.4, "refractive_index": 2.11, "principal_refractive_indices": [2.072, 2.072, 2.19], "birefringence": 0.118, "reflectance_below_the_gap": 0.128, "electronic_polarisability_Å3_per_formula_unit": 22.7, "static_permittivity_tensor": [[8.49, 0, 0], [0, 8.49, 0], [0, 0, 12.6]], "electronic_permittivity_tensor": [[4.29, 0, 0], [0, 4.29, 0], [0, 0, 4.79]], "born_charges_e": [{"site": "Cs", "mean": 1.29, "tensor": [[0.8, 0, 0], [0, 1.7, 0], [0, 0, 1.38]]}, {"site": "Au", "mean": -1.07, "tensor": [[-1.15, 0, 0], [0, -1.15, 0], [0, 0, -0.93]]}, {"site": "O", "mean": -2.8, "tensor": [[-2.6, 0, 0], [0, -2.6, 0], [0, 0, -3.2]]}], "infrared_active_frequencies_cm-1": [26, 39, 72, 208, 263], "permittivity_that_each_adds": [1.16, 1.56, 0.02, 1.45, 1.22], "other_optical_frequencies_cm-1": [21, 23, 29, 33, 45, 51, 52, 81, 88, 106, 125, 172, 337], "highest_polar_longitudinal_frequency_cm-1": 314}, "structure": {"cell": {"a": 7.7, "c": 6.928}, "sites": [["Cs", "6h", 0.8376, 0.6752, 0.25], ["Au", "2c", "1/3", "2/3", 0.25], ["O", "2a", 0, 0, 0]], "relaxed_in": "r²SCAN+rVV10", "starting_structure": "a measured one from the Crystallography Open Database"}, "ground_state": {"method": "r²SCAN+rVV10", "program": "dft", "energy_above_hull_meV_per_atom": 0, "magnetic_order": "none"}, "notes_on_the_results": {"notes": ["Of the 5.40 that the ions add to the mean permittivity, 1.56 comes from the vibration at 39 cm⁻¹ (kinetic energy 67% Au and 32% Cs), 1.45 from that at 208 cm⁻¹ (96% O) and 1.22 from that at 263 cm⁻¹ (95% O). The lowest vibration that adds 0.1 or more is at 26 cm⁻¹ (68% Au and 31% Cs), and adds 1.16. The polar vibrations' mean frequency, weighted by what each adds and taken over inverse squares, is 44 cm⁻¹.", "The lowest optical vibration's kinetic energy is 100% Cs, and the highest one's 99% O.", "The structure's symmetry forbids piezoelectricity.", "The remaining notes are on the crystal's structure and ground state.", "Its volume ends 5% smaller than in the measured structure from which it began, which is beyond the usual error."]}, "run_times": {"this_property": ["r²SCAN+rVV10 finite-difference Γ-point phonons with their ground state (10 atoms, 4×4×4 k-mesh): 35 s on 16 vCPUs (AMD EPYC).", "r²SCAN DFPT permittivity and Born charges with their ground state (10 atoms, 4×4×4 k-mesh, further k-points of its own for the field's response): 18 s on 16 vCPUs (AMD EPYC).", "Together these used 14 vCPU-minutes."]}}